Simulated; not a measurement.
{"step": "Mo(OH)* → MoO* + H*", "face": "β-Mo₂N(001)", "about": "Part of a network of reactions for the thermal atomic layer deposition of Mo2N on itself. The slab was cut from the crystal at rev-vdW-DF2's lattice (a = 4.244, c = 7.987 Å), and is 10.3 Å thick, with its lowest 67% of atoms held and Mo and N outermost. In rev-vdW-DF2 it had the lowest surface energy of 12 endings with the film's own formula, of 8 low-index faces that aren't polar, each in its smallest cell. In rev-vdW-DF2's tests of this slab with Cl, CO and an adatom, a finer k-mesh than the energies' moved an energy of adsorption by up to 0.03 eV (1.3%), a wider cell (where the site was the same) by 0.01 eV (0.4%), and more held layers by 0.01 eV (0.6%), where the percentages are of those energies' mean size. In rev-vdW-DF2 3.5% of the bulk crystal's phonon modes are imaginary, down to 125i cm⁻¹, so it may distort, though this slab didn't. By that functional's static energies this ending would take up more N wherever the film is stable, so a lone fragment here binds to a face that would probably be partly covered. Vibrations are taken on a rigid slab, so by the reduced mass the stretch of a bond to one of its N, other than H's, can be a quarter or more too low. The film is taken to be this form of the crystal, though it may grow in another, or be amorphous.", "method": "Plane-wave PAW DFT in our DFT code. rev-vdW-DF2 made the structures and vibrations, from starts that learned potentials proposed, and r²SCAN+rVV10, optB88-vdW and RPBE are single points on those structures. optB88-vdW is close kin to rev-vdW-DF2, so their agreement shows little, and RPBE has no dispersion, so it binds large fragments too weakly. A star marks what is adsorbed. Each fragment is alone in its cell on a clean face, where a film that grows is crowded and rough. Energies are electronic, with no zero-point energy unless they say so. The slab is Mo72N36, with its lowest 72 atoms held, in a cell of 1.08 nm² by 27.5 Å, with a dipole correction. Its k-mesh is 2×2 shifted for structures and 3×3 shifted for energies, which are extrapolated from a Gaussian smearing of 0.2 eV. Each energy had a search for lower electronic states. rev-vdW-DF2's also tested for a magnet, and the other methods have spin only where it found one. Wavenumbers are with the slab held still, so by the reduced mass the stretch of a bond to one of its atoms is too low, by up to about half where that atom is much the lighter. Reactants and products are each at their lowest found, and apart, from runs that aren't among those timed here. Atoms count as bonded within 1.22 times the sum of their covalent radii plus 0.1 Å, and hollows of different stacking aren't told apart.", "search": "The learned potential PET-MAD began 18 scans and 40 guesses with the bonds half made, and refined the lowest, which it also tried at 24 other places. Another learned potential climbed from 32 copies of the lowest tops. DFT tried 4 of the lowest paths, and a lower one may exist. Moves between sites and conformers are taken to be faster than the step. One calculator jumped between all these structures, which is the likely cause of any warning on its trajectory's energy.", "known_errors": ["Against 15 barriers of small molecules on Ru, Rh, Ir and NiAl, derived from measurements (three are those of functionals that match molecular beams, one of them RPBE), the mean absolute error was 0.41 eV (46% of the mean size) in rev-vdW-DF2, 0.50 (55%) in r²SCAN+rVV10, 0.35 (39%) in optB88-vdW and 0.16 (18%) in RPBE. On average rev-vdW-DF2 put the 7 from the gas 0.56 eV (77%) too low, the 5 splittings on the surface 0.29 eV (31%) too low and the 3 recombinations 0.28 eV (22%) too high. In rev-vdW-DF2, 29 differences between them of over 0.2 eV (0.87 on average) were 58% off, and 86% had the right sign. So rev-vdW-DF2 missed our pass mark (0.2 eV and 25%, with differences under 50% off and 85% right in sign). RPBE met it. Trends between faces are barely tested. No measured case had a halogen, a precursor or a large ligand, or was on Mo or a silicide.", "In all 26 whole reactions that were checked against tabulated enthalpies (of metal halides, carbonyls and RuO₄), all four methods put the way from the gaseous precursor to the film too far uphill, by a mean 1.6 to 1.9 eV a molecule (47% to 57% of the mean size). Their spread doesn't show this error, and how it's shared among the steps is unknown.", "A random 162 steps were searched again on PET-MAD alone, about three times as hard and from another seed. In rev-vdW-DF2 its top was over 0.1 eV lower (about 14% of a typical barrier) in 24, and that much higher in 11. Only 10 of the lower ones were converged saddles that lead to the products, and those were at most 0.5 eV lower.", "As a test of the program alone, VASP made r²SCAN+rVV10 single points on the same structures for 1099 steps of smaller fragments without spin. Its barriers differed from our DFT code's by a mean 0.004 eV (0.6% of their mean size), and by at most 0.03."], "outcome": "The top is a saddle that was converged on DFT's forces, with a negative curvature along its mode. DFT relaxations from its two sides gave the structures before and after it. Those could stop at 0.05 eV/Å, so either may be a shelf and no true minimum.", "top_above_the_reactants_eV": {"rev-vdW-DF2": 1.09, "r²SCAN+rVV10": 1.14, "optB88-vdW": 1.13, "RPBE": 1.35, "range": "0.26 eV, 22% of their mean size (0.05 eV without RPBE)"}, "reaction_energy_eV": {"rev-vdW-DF2": -0.45, "r²SCAN+rVV10": -0.37, "optB88-vdW": -0.41, "RPBE": -0.16, "range": "0.29 eV, 83% of their mean size (0.08 eV without RPBE)", "signs": "agree"}, "rates": {"about": "By transition-state theory, at kT/h over the highest in free energy of the top and the two sides, with no tunnelling, diffusion or count of equivalent paths. Where two fragments meet, a constant is per site, and is to be multiplied by both coverages. The adsorbate's atoms vibrate harmonically on a rigid slab, with imaginary modes and those under 50 cm⁻¹ raised to that, which understates the entropy of what is loosely bound.", "°C": [200, 300, 400], "forward": {"rev-vdW-DF2_zero_point_change_to_the_top_eV": -0.09, "rev-vdW-DF2_prefactor_over_the_top_at_300_°C_per_s": "2.9e+11", "log10_rate_constant_per_s": {"rev-vdW-DF2": [0.9, 2.7, 4.0], "r²SCAN+rVV10": [0.4, 2.3, 3.6], "optB88-vdW": [0.4, 2.3, 3.6], "RPBE": [-1.9, 0.4, 2.0], "range": [2.8, 2.3, 2.0], "range_without_RPBE": [0.5, 0.4, 0.4]}}, "backward": {"rev-vdW-DF2_zero_point_change_to_the_top_eV": 0.03, "rev-vdW-DF2_prefactor_over_the_top_at_300_°C_per_s": "5.7e+12", "log10_rate_constant_per_s": {"rev-vdW-DF2": [-3.9, -1.0, 1.1], "r²SCAN+rVV10": [-3.6, -0.7, 1.3], "optB88-vdW": [-3.9, -1.0, 1.0], "RPBE": [-3.6, -0.7, 1.3], "range": [0.3, 0.3, 0.3], "range_without_RPBE": [0.3, 0.3, 0.3]}}}, "in_rev-vdW-DF2": {"apart": {"Mo(OH)*": "Mo to 5 Mo", "MoO*": "Mo to 4 Mo; O to 1 Mo", "H*": "H to 4 Mo"}, "along_the_path": {"before": {"eV_against_the_top_on_the_structures_mesh": -0.86, "parting_O2–H3_Å": 0.98, "bonded": "Mo to 5 Mo; O to 1 Mo"}, "top": {"eV_against_the_top_on_the_structures_mesh": 0.0, "parting_O2–H3_Å": 1.33, "bonded": "Mo to 5 Mo; O to 1 Mo; H to 1 N"}, "after": {"eV_against_the_top_on_the_structures_mesh": -0.54, "parting_O2–H3_Å": 2.29, "bonded": "Mo to 4 Mo; O to 1 Mo; H to 1 N"}}, "at_the_top": {"bonds_to_the_slab_Å": {"Mo1–Mo(s)": [2.55, 2.56, 2.66, 2.69, 3.43], "O2–Mo(s)": [2.13], "H3–N(s)": [1.24]}, "own_bonds_Å": {"Mo1–O2": 1.92}, "bader_charge_e": -0.11, "bader_charges_e": {"Mo1": 0.43, "O2": -1.04, "H3": 0.5}, "work_function_eV": {"clean": 4.15, "with_it": 4.18}, "d_band_centre_of_the_bonded_atoms_when_clean_eV": -0.33, "largest_move_of_a_slab_atom_Å": 0.18, "wavenumbers_cm-1": "1277i 109 136 167 268 440 642 970 1354", "structure_Å": "Mo1 0.00 0.00 1.34; O2 1.58 1.00 1.76; H3 2.57 0.33 1.19; Mo(s) -0.01 -0.05 -2.09; Mo(s) 1.51 1.50 -0.31; Mo(s) -1.48 -1.53 -0.26; Mo(s) -1.43 1.43 -0.22; Mo(s) 1.37 -1.52 -0.21; N(s) 3.10 -0.08 0.14"}}, "run_times": ["a search for a fragment's poses with the learned potential PET-MAD (111 atoms): 211 s on 16 vCPUs (AMD EPYC).", "a search for a step's saddles with the learned potential PET-MAD (111 atoms): 1,514 s on 16 vCPUs (AMD EPYC).", "rev-vdW-DF2 search for a saddle and its ends in our DFT code, with the learned potential PET-MAD choosing the steps, 2 runs (111 atoms): 1,128 to 2,639 s each on 16 vCPUs (Intel Xeon).", "rev-vdW-DF2 relaxation of a slab in our DFT code (108 atoms): 56 s on 16 vCPUs (AMD EPYC).", "rev-vdW-DF2 single point on a slab in our DFT code, with a search for lower electronic states, 3 runs (108 to 111 atoms): 31 to 1,487 s each on 16 vCPUs (AMD EPYC, Intel Xeon).", "r²SCAN+rVV10 single point on a slab in our DFT code, with a search for lower electronic states, 2 runs (108 to 111 atoms): 227 to 268 s each on 16 vCPUs (AMD EPYC).", "optB88-vdW single point on a slab in our DFT code, with a search for lower electronic states, 2 runs (108 to 111 atoms): 86 to 95 s each on 16 vCPUs (AMD EPYC, Intel Xeon).", "RPBE single point on a slab in our DFT code, with a search for lower electronic states, 2 runs (108 to 111 atoms): 122 to 152 s each on 16 vCPUs (Intel Xeon).", "searches for saddles and their ends with a learned potential, and not DFT (111 atoms): 12 s on one shared H100.", "rev-vdW-DF2 force constants of an adsorbate by finite differences in our DFT code (111 atoms): 334 s on 16 vCPUs (AMD EPYC)."]}